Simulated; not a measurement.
{"reaction": "[BF₃(H₂O)] + F⁻ ⇌ [BF₄]⁻ + H₂O", "what": "Binding of F⁻, to give B(III) with 4 × fluoride, at a net charge of −1", "ligand": {"name": "fluoride", "as_a_neutral_molecule": "HF", "SMILES_without_its_movable_protons,_and_with_its_donors_numbered": "[F-:1]"}, "about": "An equilibrium in water at 25 °C and infinite dilution, of the sort that decides what wet etches, cleans and polishes dissolve and keep in solution. A complex here has one central atom, and is given in its lowest form found, with whatever number of bound waters that has. Ions and ligands are crossed to fill series, so many of these species would really precipitate, polymerise or react further, or form too slowly to be seen, and none of that is considered.", "series": ["Binding of F⁻, to give M(III) with 4 × fluoride, at a net charge of −1", "Binding of L, with a charge of −1, to give B(III) with 4 × L, at a net charge of −1", "Binding of F⁻, to give B(III) with n × fluoride, at a net charge of +3 − n"], "method": {"solvent": "There are two models of the water, both inside a continuum. The fuller one gives each solute 12 explicit outer waters, beyond any that are bound to its centre. The other has no outer waters. The continuum has no hydrogen bonds, and hydrates small or highly charged ions too weakly, so without outer waters a reaction that neutralises charge is often too favourable by many powers of ten.", "structures": "The learned potential OrbMol-v2, with a cheap continuum and corrections from DFT, searched the number of bound waters, the donors, the protons' places, the shape and the conformation. The lowest forms were then relaxed in B3LYP-D4 by PySCF, in C-PCM water with SMD's radii, with def2-SVP on H to F, def2-TZVP on heavier atoms (less the main groups' f functions), and diffuse functions on N, chalcogens and halogens. They were ranked by their free energy in ωB97M-V, the main method, less 8 kJ/mol for each bound water, which is our estimate of its gain from outer waters. The lowest was given outer waters, as were any close second and any likely form with one or two more bound waters, which may last only among outer ones. The lowest of those was then taken, by that method and the potential's vibrations, or by DFT's own where those were in doubt. It's used in every method. The model with no outer waters uses the form from which that cluster was begun, which needn't be its own lowest. Except under its clusters, a species is described below as it is with no outer waters.", "outer_waters": "The learned potential searched about 250 arrangements of the outer waters on that form, and B3LYP-D4 relaxed the whole of the likeliest cluster in which the solute keeps its protons and ligands. Its vibrations are from one-sided differences of DFT's forces, less the potential's estimate of their anharmonic error. A solute X has the chemical potential of X(H₂O)₁₂, less that of (H₂O)₁₂ at a twelfth of the liquid's concentration. One minimum so stands for the liquid's many arrangements. Bound waters may come off as it relaxes, which leaves more than 12 outer ones, and those further ones are subtracted at water's own chemical potential. The solute's conformation isn't searched again among the waters, so it may keep an inner hydrogen bond that they would really open. A free ligand, or an ion with only water's ligands, usually has the mean of two or three independent searches. Any CCSD(T) value with outer waters is ωB97M-V's, plus what CCSD(T) changes in the reaction without them, in which each proton is for this counted as H₃O⁺ less H₂O. There is none if a species has another form among the waters.", "free_energies": "All methods share the terms for nuclear motion: a rigid rotor with B3LYP-D4's unscaled harmonic vibrations, from differences of its forces, with Grimme's free-rotor entropy for modes under about 100 cm⁻¹. Small imaginary wavenumbers, which waters' nearly free turns often give, count as real. The terms include the spin's multiplicity and the symmetry number, which for a complex and its clusters is that of its donors on the nearest ideal polyhedron, halved if it's chiral and its ligand isn't. A linear complex has the whole molecule's, if that is larger. Other forms, conformers and orbital degeneracy aren't counted. Solutes are at 1 mol/L, and water is the pure liquid.", "energies": "Final energies are single points by PySCF, in the def2-TZVPD basis with density fitting, in SMD's continuum of water at 25 °C, with SMD18's radii for Br and I and at least 2 Å for each metal. Elements past Kr have def2's scalar-relativistic core potentials, and there is no other relativity, no spin–orbit coupling and no counterpoise correction. The second continuum is C-PCM, with 1.2 times the van der Waals radii (1.32 Å for H, and at least 2.4 Å for metals) and no surface tensions. The values in a vacuum are on the same structures. There most ions with two or more negative charges don't bind their last electrons, which only the basis holds in. CCSD(T) is a composite estimate of its basis limit in a vacuum, with ωB97M-V's solvation energy added: Hartree–Fock in quadruple zeta, MP2's correlation extrapolated from triple and quadruple zeta (both by PySCF), and Psi4's DLPNO-CCSD(T) less its local MP2 in triple zeta, with its normal cut-offs, but for a tight one on pairs and looser ones on triples. The bases are jun-cc-pV(n+d)Z for H, B to F and Al to Cl, cc-pwCVnZ for the d block, and aug-cc-pwCVnZ less its highest diffuse shell for the heavier p block, with core potentials from Cu on. The d block's outer cores and the heavier p block's d shells are correlated, and other cores are frozen. On 14 small reactions of ours, the local approximation was 0.014 eV (0.6% of their mean size) from canonical CCSD(T) on average, and at most 0.04 eV (3%), and bound every complex a little too weakly.", "water": "With outer waters, a water molecule's chemical potential is the step from (H₂O)₁₂ to (H₂O)₁₃, by the means of about 16 searches of each. Without them, it's that of one molecule in the continuum, at 55.34 mol/L.", "properties": "Charges, spins and Wiberg's bond orders are of ωB97M-V's orbitals in SMD, in intrinsic atomic orbitals that are built on the free atoms' Hartree–Fock orbitals. The frontier levels are that calculation's too, where the lowest empty one is often a diffuse state, and the dipole is about the centre of mass.", "tests": "Of 464 species that were searched again with twice the starts, 13 came out over 14 kJ/mol lower with outer waters, which is 2.5 powers of ten in a constant, and 13 as much higher. The largest fall was 25 kJ/mol. Of 925 searches of outer waters on ions that had several, 1 ended over 25 kJ/mol above their middle one, or the lower of two. Such a stray is left out, but wouldn't be noticed in a complex with a ligand, which nearly always has only one. In 189 reactions with no outer waters, ωB97M-V/def2-QZVPPD was 2.9 kJ/mol from the main method on average (4.2% of their free energies' mean size). In 189 reactions with no outer waters, ωB97M-V by Psi4 was 0.9 kJ/mol from the main method on average (1.3% of their free energies' mean size).", "runs": "The runs below include those on rival forms, whose warnings needn't apply to the forms that are used."}, "results": [{"model": "with 12 outer waters", "equation": "[BF₃(H₂O)] + F⁻ ⇌ [BF₄]⁻ + H₂O", "known_error": "Against 553 binding constants that were measured, or follow from measured constants, ωB97M-V's values with 12 outer waters were 2.5 powers of ten off on average (50% of their mean size), with a mean error of +1.8. The other methods' average misses were: PBE0-D3(BJ) 3.3, r²SCAN-D4 2.9, CCSD(T) 2.5 (on 131). Between like-charged cases that differ only in the ion or the ligand, the 2741 changes were off by 67% of their measured mean size, and 92% of the 1754 of a power of ten or more had the right sign. Within one oxidation state, the 2708 changes were off by 67% of their measured mean size, and 92% of the 1736 of a power of ten or more had the right sign. The check of ωB97M-V, whose marks were 2 powers of ten, 50% and 85%, was missed. For the 270 with a ligand that we class, like this one, as binding by one donor, the mean error was +0.3, with a standard deviation of 1.9. For the 16 with this case's charges, the mean error was −0.1, with a standard deviation of 2.0. For the 44 with this ligand, the mean error was +0.1, with a standard deviation of 1.5. Too few have this ion to give an error for those.", "scatter": "Independent searches of one solute's outer waters scatter by about 6 kJ/mol, which here is a standard deviation of about 1.5 in the value.", "log₁₀ K of binding": {"ωB97M-V": 4.1, "PBE0-D3(BJ)": 3.1, "r²SCAN-D4": 2.2, "CCSD(T)": 5.5}, "agreement": "The 4 methods agree in sign, and span 3.3, or 80% of ωB97M-V's value. They share the structures and the model of the water, whose errors aren't in that spread."}, {"model": "with no outer waters", "equation": "[BF₃(H₂O)] + F⁻ ⇌ [BF₄]⁻ + H₂O", "known_error": "Against 553 binding constants that were measured, or follow from measured constants, ωB97M-V's values with no outer waters were 9.3 powers of ten off on average (185% of their mean size), with a mean error of +9.3. The other methods' average misses were: PBE0-D3(BJ) 10.0, r²SCAN-D4 10.1, LC-ωPBE-D3(BJ) 10.4, CCSD(T) 9.1 (on 188). Between like-charged cases that differ only in the ion or the ligand, the 2741 changes were off by 121% of their measured mean size, and 93% of the 1754 of a power of ten or more had the right sign. Within one oxidation state, the 2708 changes were off by 120% of their measured mean size, and 93% of the 1736 of a power of ten or more had the right sign. The check of ωB97M-V, whose marks were 2 powers of ten, 50% and 85%, was missed. For the 270 with a ligand that we class, like this one, as binding by one donor, the mean error was +6.9, with a standard deviation of 5.1. For the 16 with this case's charges, the mean error was +8.7, with a standard deviation of 4.2. For the 44 with this ligand, the mean error was +14.4, with a standard deviation of 3.7. Too few have this ion to give an error for those.", "log₁₀ K of binding": {"ωB97M-V": 24.6, "PBE0-D3(BJ)": 24.7, "r²SCAN-D4": 25.2, "LC-ωPBE-D3(BJ)": 24.0, "CCSD(T)": 26.0}, "agreement": "The 5 methods agree in sign, and span 2.0, or 8% of ωB97M-V's value. They share the structures and the model of the water, whose errors aren't in that spread.", "in_another_continuum": {"ωB97M-V in C-PCM": 26.2}}], "free_energy's_parts_kJ_per_mol": {"ωB97M-V energy in a vacuum": -317.7, "ωB97M-V SMD solvation": 179.5, "B3LYP-D4 nuclear motion, with spin and symmetry": -2.1, "total with no outer waters": -140.2, "ωB97M-V change to the model with outer waters": 116.8, "total with 12 outer waters": -23.4}, "species": [{"species": "[BF₃(H₂O)]", "spin": "singlet", "coordination_number": 4, "shape": "tetrahedral", "bonds_to_the_centre": [{"donor": "F", "B3LYP-D4_lengths_Å": [1.381, 1.382, 1.384], "ωB97M-V_bond_orders": [0.76, 0.76, 0.76]}, {"donor": "H₂O", "B3LYP-D4_lengths_Å": [1.574], "ωB97M-V_bond_orders": [0.55]}], "ωB97M-V_charges_e": {"B": 1.15, "F, on average": -0.5, "H₂O": 0.36}, "most_positive_proton": {"on": "O", "ωB97M-V_charge_e": 0.472, "B3LYP-D4_bond_length_Å": 0.977}, "ωB97M-V_levels_eV": {"highest filled": -13.288, "lowest empty": 0.615}, "ωB97M-V_dipole_D": 7.54, "ωB97M-V_SMD_solvation_energy_kJ_per_mol": -88.0, "CCSD_T1_diagnostic": 0.0106, "B3LYP-D4_zero_point_energy_kJ_per_mol": 99.1, "symmetry_number": 3, "searched": {"relaxations by the learned potential": 352, "constitutions ranked by DFT": 6, "forms that DFT began to relax": 6}, "its_clusters_with_outer_waters": [{"hydrogen_bonds_given_to_the_outer_waters": 2, "hydrogen_bonds_taken_from_them": 2, "ωB97M-V_charge_on_them_e": 0.25, "B3LYP-D4_bonds_to_the_centre_Å": {"F": [1.394, 1.394, 1.43], "H₂O": [1.483]}, "ωB97M-V_chemical_potential_less_that_with_no_outer_waters_kJ_per_mol": -21.1}]}, {"species": "F⁻", "spin": "singlet", "ωB97M-V_most_negative_donor's_charge_e": -1.0, "ωB97M-V_levels_eV": {"highest filled": -10.196, "lowest empty": 3.901}, "ωB97M-V_dipole_D": 0.0, "ωB97M-V_SMD_solvation_energy_kJ_per_mol": -358.7, "CCSD_T1_diagnostic": 0.0207, "B3LYP-D4_zero_point_energy_kJ_per_mol": 0.0, "symmetry_number": 1, "its_clusters_with_outer_waters": [{"hydrogen_bonds_given_to_the_outer_waters": 0, "hydrogen_bonds_taken_from_them": 5, "ωB97M-V_charge_on_them_e": -0.36, "ωB97M-V_chemical_potential_less_that_with_no_outer_waters_kJ_per_mol": -73.5}, {"hydrogen_bonds_given_to_the_outer_waters": 0, "hydrogen_bonds_taken_from_them": 4, "ωB97M-V_charge_on_them_e": -0.35, "ωB97M-V_chemical_potential_less_that_with_no_outer_waters_kJ_per_mol": -68.4}, {"hydrogen_bonds_given_to_the_outer_waters": 0, "hydrogen_bonds_taken_from_them": 4, "ωB97M-V_charge_on_them_e": -0.33, "ωB97M-V_chemical_potential_less_that_with_no_outer_waters_kJ_per_mol": -70.5}]}, {"species": "[BF₄]⁻", "spin": "singlet", "coordination_number": 4, "shape": "tetrahedral", "bonds_to_the_centre": [{"donor": "F", "B3LYP-D4_lengths_Å": [1.411, 1.411, 1.411, 1.411], "ωB97M-V_bond_orders": [0.71, 0.71, 0.71, 0.71]}], "ωB97M-V_charges_e": {"B": 1.15, "F, on average": -0.54}, "ωB97M-V_levels_eV": {"highest filled": -12.628, "lowest empty": 0.812}, "ωB97M-V_dipole_D": 0.0, "ωB97M-V_SMD_solvation_energy_kJ_per_mol": -236.3, "CCSD_T1_diagnostic": 0.0111, "B3LYP-D4_zero_point_energy_kJ_per_mol": 35.9, "B3LYP-D4_symmetric_stretch_of_the_bonds_to_the_centre_cm⁻¹": 749, "symmetry_number": 12, "searched": {"relaxations by the learned potential": 352, "constitutions ranked by DFT": 2, "forms that DFT began to relax": 1}, "B3LYP-D4_harmonic_wavenumbers_cm⁻¹": "338 344 502 505 506 749 1016 1018 1018", "B3LYP-D4_atoms_Å": "B 0.000 0.000 0.000; F 1.086 -0.033 -0.900; F -1.014 -0.869 -0.455; F 0.436 -0.414 1.277; F -0.507 1.314 0.078", "its_clusters_with_outer_waters": [{"hydrogen_bonds_given_to_the_outer_waters": 0, "hydrogen_bonds_taken_from_them": 4, "ωB97M-V_charge_on_them_e": -0.12, "B3LYP-D4_bonds_to_the_centre_Å": {"F": [1.396, 1.41, 1.411, 1.424]}, "ωB97M-V_chemical_potential_less_that_with_no_outer_waters_kJ_per_mol": 15.8}], "the_first_cluster's_B3LYP-D4_atoms_Å": "B 0.000 0.000 0.000; F 0.584 -0.871 -0.921; F -0.819 0.934 -0.670; F -0.802 -0.747 0.910; F 0.998 0.683 0.725; O -1.341 4.448 2.073; H -1.822 4.237 2.907; H -0.486 3.965 2.174; O -3.754 1.536 2.753; H -4.447 0.866 2.544; H -3.453 1.901 1.883; O -0.302 1.983 4.795; H -0.717 1.174 4.409; H 0.082 1.721 5.663; O -2.740 2.688 0.488; H -2.209 3.359 0.987; H -2.082 2.085 0.098; O -2.594 -2.299 4.659; H -2.237 -1.463 4.262; H -2.359 -2.254 5.598; O 0.950 2.930 2.533; H 0.945 2.173 1.920; H 0.606 2.569 3.385; O -5.269 -2.347 4.161; H -5.732 -2.042 4.956; H -4.306 -2.333 4.401; O -2.607 3.511 4.414; H -3.146 2.835 3.952; H -1.797 3.019 4.682; O -5.426 -0.550 2.141; H -6.350 -0.447 1.867; H -5.432 -1.209 2.886; O -3.587 -1.218 0.130; H -2.706 -0.991 0.468; H -4.212 -0.983 0.851; O -1.663 -0.014 3.501; H -1.240 -0.253 2.656; H -2.441 0.548 3.236; O 0.804 1.365 7.269; H 1.308 0.536 7.277; H 0.129 1.244 7.956"}], "run_times": ["a search by a learned potential (OrbMol-v2, with a cheap continuum), with single points by B3LYP-D4 in C-PCM water in PySCF, 3 runs (3 to 7 atoms): 18 to 70 s each on 8 vCPUs (AMD EPYC).", "relaxation of the likeliest forms by B3LYP-D4 in C-PCM water, in PySCF, 3 runs (3 to 7 atoms): 17 to 108 s each on 4 vCPUs (AMD EPYC, Intel Xeon).", "a search by a learned potential (OrbMol-v2, with a cheap continuum), with single points and forces by B3LYP-D4 in C-PCM water in PySCF, 2 runs (5 to 7 atoms): 44 to 68 s each on 8 vCPUs (AMD EPYC).", "vibrations by B3LYP-D4 in C-PCM water, in PySCF, 3 runs (3 to 7 atoms): 5 to 43 s each on 4 vCPUs (AMD EPYC).", "def2-TZVPD single points in PySCF, in four functionals in SMD water, and in ωB97M-V also in C-PCM and a vacuum, 5 runs (1 to 7 atoms): 8 to 100 s each on 4 vCPUs (AMD EPYC).", "a search of outer waters by a learned potential (OrbMol-v2, with a cheap continuum), 5 runs (37 to 43 atoms): 409 to 703 s each on 32 vCPUs (AMD EPYC).", "relaxation with outer waters by B3LYP-D4 in C-PCM water, in PySCF, 5 runs (37 to 43 atoms): 219 to 887 s each on 16 vCPUs (AMD EPYC).", "vibrations with outer waters by B3LYP-D4 in C-PCM water, in PySCF, 5 runs (37 to 43 atoms): 590 to 1,288 s each on 32 vCPUs (AMD EPYC, Intel Xeon).", "def2-TZVPD single points in PySCF, in three functionals in SMD water, 2 runs (41 to 43 atoms): 518 to 572 s each on 16 vCPUs (AMD EPYC).", "single point by B3LYP-D4 in C-PCM water, in PySCF (1 atoms): 10 s on 4 vCPUs (AMD EPYC).", "def2-TZVPD single points in PySCF, in three functionals in SMD water, 3 runs (37 atoms): 510 to 528 s each on 8 vCPUs (AMD EPYC)."]}